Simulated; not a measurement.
{"step": "Al(N(CH3)2)3* → Al(N(CH3)2)2* + N(CH3)2*", "covered_by": "Me-amd*, 4 in the cell, or 2.2 a nm²", "abbreviations": {"Me-amd": "N,N'-dimethylacetamidinate, C4H9N2"}, "face": "θ-CuAl₂(001)", "about": "Part of a network of reactions for the thermal atomic layer deposition of CuAl2 on itself. The slab was cut from the crystal at rev-vdW-DF2's lattice (a = 6.044, c = 4.870 Å), and is 7.1 Å thick, with its lowest 55% of atoms held and Al outermost. In rev-vdW-DF2 it had the lowest surface energy of 29 endings of 9 low-index faces that aren't polar, each in its smallest cell, at chemical potentials midway between those of the film's equilibria with its two neighbouring solids. In rev-vdW-DF2's tests of this slab with Cl, CO and an adatom, a finer k-mesh than the energies' moved an energy of adsorption by up to 0.07 eV (5.8%), a wider cell (where the site was the same) by 0.02 eV (1.8%), and more held layers by 0.10 eV (8.0%), where the percentages are of those energies' mean size. The film is taken to be this form of the crystal, though it may grow in another, or be amorphous.", "method": "Plane-wave PAW DFT in our DFT code. rev-vdW-DF2 made the structures and vibrations, from starts that learned potentials proposed, and r²SCAN+rVV10, optB88-vdW and RPBE are single points on those structures. optB88-vdW is close kin to rev-vdW-DF2, so their agreement shows little. RPBE has no dispersion, so it binds large fragments too weakly, to the slab and to each other. A star marks what is adsorbed. Energies are electronic, with no zero-point energy unless they say so. PET-MAD ran with D3 dispersion. The slab is Al80Cu30, with its lowest 60 atoms held, in a cell of 1.83 nm² by 27.5 Å, with a dipole correction. Its k-mesh is 2×2 shifted for structures and 3×3 for energies, which are extrapolated from a Gaussian smearing of 0.2 eV. Each energy had a search for lower electronic states. rev-vdW-DF2's also tested for a magnet, and the other methods have spin only where it found one. In a bond or a structure the slab's atoms are marked (s) and the layer's (l), and z is from the slab's highest atom under the layer alone. Atoms count as bonded within 1.22 times the sum of their covalent radii plus 0.1 Å, and hollows of different stacking aren't told apart. Wavenumbers are with the slab held still, so by the reduced mass the stretch of a bond to one of its atoms is too low, by up to about half where that atom is much the lighter. The layer is held still too, so the stretch of a heavy atom's bond to one of its light atoms can be several times too low. The layer's copies are spectators, and whatever the equation names is added to them. Every structure has that same count, which stay whole on the slab but are arranged anew, and its energy is taken against the layer alone, as its own search arranged it, which needn't be the lowest way. What is added can squeeze the spectators into the rest of a small cell, which can cost more than on a wide face at this coverage. Only a metal atom that is added, bare or in a complex, may bond to spectators, and not if one of its ligands is their like. Any other bond to one counts as another species, and so as another step. Whether such a layer would form, or last at a process's temperature, isn't tested here. Each reactant and product is at its lowest found, in a cell of its own with the whole layer. But Al(N(CH3)2)3* was sought by landing the free molecule, so a lower form may lie behind a barrier. A path may pass through such a form, and the values still count from the given one.", "the_layer_alone_in_rev-vdW-DF2": {"copies_by_their_bonds": {"N to 1 Al (×2)": 4}}, "search": "The learned potential PET-MAD began 18 scans and 40 guesses with the bonds half made, tried tops in 80 further arrangements of the spectators, and refined the lowest. DFT tried 2 of its lowest paths, and a lower one may exist. Moves between sites, of the spectators too, are taken to be faster than the step.", "known_errors": ["Against 15 barriers of small molecules on Ru, Rh, Ir and NiAl, derived from measurements (three are those of functionals that match molecular beams, one of them RPBE), the mean absolute error was 0.41 eV (46% of the mean size) in rev-vdW-DF2, 0.50 (55%) in r²SCAN+rVV10, 0.35 (39%) in optB88-vdW and 0.16 (18%) in RPBE. On average rev-vdW-DF2 put the 7 from the gas 0.56 eV (77%) too low, the 5 splittings on the surface 0.29 eV (31%) too low and the 3 recombinations 0.28 eV (22%) too high. In rev-vdW-DF2, 29 differences between them of over 0.2 eV (0.87 on average) were 58% off, and 86% had the right sign. So rev-vdW-DF2 missed our pass mark (0.2 eV and 25%, with differences under 50% off and 85% right in sign). RPBE met it. Trends between faces are barely tested. No measured case had a halogen, a precursor or a large ligand, or was on Mo or a silicide.", "In all 26 whole reactions that were checked against tabulated enthalpies (of metal halides, carbonyls and RuO₄), all four methods put the way from the gaseous precursor to the film too far uphill, by a mean 1.6 to 1.9 eV a molecule (47% to 57% of the mean size). Their spread doesn't show this error, and how it's shared among the steps is unknown.", "That check is of clean faces. Among spectators only two values were checked, water's binding among O on Ru and CO's barrier to burning among O on Rh (with 0.44 of a layer, against the measured 0.5), and the mean absolute error was 0.18 eV (20% of the mean size) in rev-vdW-DF2, 0.33 (37%) in r²SCAN+rVV10, 0.18 (21%) in optB88-vdW and 0.27 (30%) in RPBE. These are too few for a pass.", "A lower arrangement may exist. A fragment that is no step's reactant has seldom had such a start.", "Of 161 random states and tops on covered faces, a search twice as long from another seed found one lower by over 0.1 eV for 29 (18%), by 1.12 eV at most, and only a higher one for 25. It found one for 1 of the 2 that had none.", "In 14 random cases with no spin in the narrower cells, VASP's r²SCAN+rVV10 gave the saddles' heights over their two ends within 0.008 eV of this program's on average (1.0% of their mean size), and 0.04 eV at worst."], "outcome": "The top is a saddle that was converged on DFT's forces, with a negative curvature along its mode. DFT relaxations from its two sides gave the structures before and after it. Those could stop at 0.05 eV/Å, so either may be a shelf and no true minimum.", "top_above_the_reactants_eV": {"covered": {"rev-vdW-DF2": 1.19, "r²SCAN+rVV10": 1.38, "optB88-vdW": 1.17, "RPBE": 1.24, "range": "0.21 eV, 17% of their mean size (0.21 eV without RPBE)"}, "clean": {"rev-vdW-DF2": 0.87, "r²SCAN+rVV10": 1.09, "optB88-vdW": 0.84, "RPBE": 0.59}}, "top_above_the_free_molecule_eV": {"covered": {"r²SCAN+rVV10": -0.77, "optB88-vdW": -0.97, "RPBE": 2.41, "signs": "differ, but only by RPBE's"}, "clean": {"rev-vdW-DF2": -1.82, "r²SCAN+rVV10": -1.83, "optB88-vdW": -1.95, "RPBE": -0.48}}, "rise_of_the_top_from_the_clean_face_eV": {"r²SCAN+rVV10": 1.06, "optB88-vdW": 0.98, "RPBE": 2.89, "signs": "agree"}, "rates": {"about": "By transition-state theory, at kT/h over the highest in free energy of the top and the two sides, with no tunnelling, diffusion or count of equivalent paths. Where two fragments meet, a constant is per site, and is to be multiplied by both coverages. The adsorbate's atoms vibrate harmonically on a rigid slab, with imaginary modes and those under 50 cm⁻¹ raised to that, which understates the entropy of what is loosely bound. They leave out the layer's own vibrations and the entropy of its arrangements. The products apart have no energy here, so no rise to them is counted.", "°C": [200, 300, 400], "forward": {"rev-vdW-DF2_zero_point_change_to_the_top_eV": -0.04, "rev-vdW-DF2_prefactor_over_the_top_at_300_°C_per_s": "1.6e+13", "log10_rate_constant_per_s": {"rev-vdW-DF2": [0.9, 3.1, 4.7], "r²SCAN+rVV10": [-1.1, 1.4, 3.2], "optB88-vdW": [1.1, 3.2, 4.8], "RPBE": [0.3, 2.6, 4.2], "range": [2.2, 1.8, 1.6], "range_without_RPBE": [2.2, 1.8, 1.6]}}, "from_the_gas": {"about": "Of an ideal gas that is trapped at every collision, and then either leaves or takes this step, on 15 sites a nm². It assumes a free way to where the path begins, which may be a ready hole in the layer, so the real chance may be orders of magnitude lower.", "collisions_per_site_and_s_at_10_Pa": [6400.0, 5800.0, 5400.0], "log10_chance_per_collision_if_the_way_in_is_free": {"rev-vdW-DF2": [-0.3, -1.1, -1.9], "r²SCAN+rVV10": [-0.1, -0.6, -1.4], "optB88-vdW": [0.0, 0.0, -0.2], "RPBE": [-33.1, -28.5, -25.2], "range": [33.1, 28.5, 25.0], "range_without_RPBE": [0.3, 1.1, 1.7]}}}, "in_rev-vdW-DF2": {"apart": {"Al(N(CH3)2)3*": "Al to 3 Al; N to 1 Al (×2)"}, "along_the_path": {"before": {"eV_against_the_top_on_the_structures_mesh": -1.2, "parting_Al1–N15_Å": 1.97, "bonded": "Al to 3 Al; N to 1 Al (×2)"}, "top": {"eV_against_the_top_on_the_structures_mesh": 0.0, "parting_Al1–N15_Å": 3.13, "bonded": "Al to 3 Al; N to 1 Al (×2)"}, "after": {"eV_against_the_top_on_the_structures_mesh": -0.48, "parting_Al1–N15_Å": 3.71, "bonded": "Al to 3 Al; N to 1 Al; N to 2 Al"}}, "at_the_top": {"bonds_to_the_slab_Å": {"Al1–Al(s)": [2.59, 2.78, 3.09], "N6–Al(s)": [2.08], "N15–Al(s)": [1.95]}, "own_bonds_Å": {"Al1–N6": 1.96, "C2–N6": 1.48, "N6–C7": 1.48, "C11–N15": 1.45, "N15–C16": 1.45, "Al1–N24": 1.84, "C20–N24": 1.45, "N24–C25": 1.45}, "bader_charge_e": -1.46, "bader_charges_e": {"Al1": 1.07, "C2": 0.28, "N6": -1.48, "C7": 0.27, "C11": 0.33, "N15": -1.35, "C16": 0.32, "C20": 0.34, "N24": -1.37, "C25": 0.36}, "work_function_eV": {"the_layer_alone": 2.29, "with_it": 2.31}, "wavenumbers_cm-1": "162i 50 73 79 97 124 131 139 166 177 199 205 210 218 226 235 238 260 263 266 275 321 340 359 372 392 441 476 504 587 883 926 959 1016 1039 1049 1055 1071 1080 1091 1104 1125 1132 1137 1145 1200 1209 1240 1366 1372 1386 1388 1398 1401 1411 1413 1415 1418 1424 1429 1435 1440 1445 1451 1463 1474 2818 2836 2840 2840 2856 2871 2879 2893 2895 2926 2928 2953 2960 2964 2966 3005 3013 3032", "to_the_nearest_spectators_Å": ["H17–H(l) 1.99", "H10–H(l) 2.01", "H14–H(l) 2.05"]}}, "notes": ["In RPBE the reactant lies above the free molecule at this structure, so barriers and rates from that state mean little there."], "doubts": ["The barrier to getting through the layer from the gas has no estimate here, and may be what limits this step."], "run_times": ["a search for a fragment's layers with the learned potential PET-MAD (230 atoms): 6,052 s on 16 vCPUs (AMD EPYC).", "anneals by molecular dynamics, and relaxations with a learned potential, and not DFT (170 atoms): 183 s on one shared H100.", "relaxations with a learned potential, and not DFT (170 atoms): 3 s on one shared H100.", "rev-vdW-DF2 relaxation of a slab in our DFT code, 5 runs (170 atoms): 210 to 956 s each on 16 vCPUs (AMD EPYC, Intel Xeon).", "rev-vdW-DF2 single point on a slab in our DFT code, with a search for lower electronic states, 3 runs (170 to 198 atoms): 46 to 363 s each on 16 vCPUs (AMD EPYC).", "a search for a fragment's poses with the learned potential PET-MAD (138 atoms): 2,027 s on 16 vCPUs (AMD EPYC).", "a search for a step's saddles with the learned potential PET-MAD, 2 runs (138 to 198 atoms): 1,009 to 4,122 s each on 16 vCPUs (Intel Xeon).", "a search for a fragment's poses among spectators with the learned potential PET-MAD (198 atoms): 3,025 s on 16 vCPUs (AMD EPYC).", "rev-vdW-DF2 search for a saddle and its ends in our DFT code, with the learned potential PET-MAD choosing the steps (198 atoms): 2,415 s on 16 vCPUs (Intel Xeon).", "r²SCAN+rVV10 single point on a slab in our DFT code, with a search for lower electronic states, 2 runs (170 to 198 atoms): 362 to 605 s each on 16 vCPUs (AMD EPYC, Intel Xeon).", "optB88-vdW single point on a slab in our DFT code, with a search for lower electronic states, 2 runs (170 to 198 atoms): 110 to 171 s each on 16 vCPUs (AMD EPYC, Intel Xeon).", "RPBE single point on a slab in our DFT code, with a search for lower electronic states, 2 runs (170 to 198 atoms): 63 to 115 s each on 16 vCPUs (AMD EPYC, Intel Xeon).", "rev-vdW-DF2 force constants of an adsorbate by finite differences in our DFT code, 5 runs (198 atoms): 1,024 to 2,119 s each on 16 vCPUs (AMD EPYC, Intel Xeon)."]}